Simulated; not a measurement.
{"step": "C2* → 2 C*", "face": "RuAl(100)", "about": "Part of a network of reactions for the thermal atomic layer deposition of RuAl on itself. The slab was cut from the crystal at rev-vdW-DF2's lattice (a = 2.993 Å), and is 8.8 Å thick, with its lowest 57% of atoms held and Al outermost. In rev-vdW-DF2 it had the lowest surface energy of 8 endings of 5 low-index faces that aren't polar, each in its smallest cell, at chemical potentials midway between those of the film's equilibria with its two neighbouring solids. In rev-vdW-DF2's tests of this slab with Cl, CO and an adatom, a finer k-mesh than the energies' moved an energy of adsorption by up to 0.02 eV (0.9%), a wider cell (where the site was the same) by 0.02 eV (0.9%), and more held layers by 0.02 eV (1.2%), where the percentages are of those energies' mean size.", "method": "Plane-wave PAW DFT in our DFT code. rev-vdW-DF2 made the structures and vibrations, from starts that learned potentials proposed, and r²SCAN+rVV10, optB88-vdW and RPBE are single points on those structures. optB88-vdW is close kin to rev-vdW-DF2, so their agreement shows little, and RPBE has no dispersion, so it binds large fragments too weakly. A star marks what is adsorbed. Each fragment is alone in its cell on a clean face, where a film that grows is crowded and rough. Energies are electronic, with no zero-point energy unless they say so. The slab is Al48Ru36, with its lowest 48 atoms held, in a cell of 1.07 nm² by 22.5 Å, with a dipole correction. Its k-mesh is 2×2 shifted for structures and 3×3 for energies, which are extrapolated from a Gaussian smearing of 0.2 eV. Each energy had a search for lower electronic states. rev-vdW-DF2's also tested for a magnet, and the other methods have spin only where it found one. Wavenumbers are with the slab held still, so by the reduced mass the stretch of a bond to one of its atoms is too low, by up to about half where that atom is much the lighter. Reactants and products are each at their lowest found, and apart, from runs that aren't among those timed here. Atoms count as bonded within 1.22 times the sum of their covalent radii plus 0.1 Å, and hollows of different stacking aren't told apart.", "search": "The learned potential PET-MAD began 18 scans and 40 guesses with the bonds half made, and refined the lowest, which it also tried at 24 other places. Another learned potential climbed from 32 copies of the lowest tops. DFT tried 3 of the lowest paths, and a lower one may exist. Moves between sites and conformers are taken to be faster than the step. One calculator jumped between all these structures, which is the likely cause of any warning on its trajectory's energy.", "known_errors": ["Against 15 barriers of small molecules on Ru, Rh, Ir and NiAl, derived from measurements (three are those of functionals that match molecular beams, one of them RPBE), the mean absolute error was 0.41 eV (46% of the mean size) in rev-vdW-DF2, 0.50 (55%) in r²SCAN+rVV10, 0.35 (39%) in optB88-vdW and 0.16 (18%) in RPBE. On average rev-vdW-DF2 put the 7 from the gas 0.56 eV (77%) too low, the 5 splittings on the surface 0.29 eV (31%) too low and the 3 recombinations 0.28 eV (22%) too high. In rev-vdW-DF2, 29 differences between them of over 0.2 eV (0.87 on average) were 58% off, and 86% had the right sign. So rev-vdW-DF2 missed our pass mark (0.2 eV and 25%, with differences under 50% off and 85% right in sign). RPBE met it. Trends between faces are barely tested. No measured case had a halogen, a precursor or a large ligand, or was on Mo or a silicide.", "No measured case had B, Si, P, a bare cluster or a C–C scission, and the error in an energy of formation grows with each atom.", "A random 162 steps were searched again on PET-MAD alone, about three times as hard and from another seed. In rev-vdW-DF2 its top was over 0.1 eV lower (about 14% of a typical barrier) in 24, and that much higher in 11. Only 10 of the lower ones were converged saddles that lead to the products, and those were at most 0.5 eV lower.", "As a test of the program alone, VASP made r²SCAN+rVV10 single points on the same structures for 1099 steps of smaller fragments without spin. Its barriers differed from our DFT code's by a mean 0.004 eV (0.6% of their mean size), and by at most 0.03."], "outcome": "The top is a saddle that was converged on DFT's forces, with a negative curvature along its mode. DFT relaxations from its two sides gave the structures before and after it. Those could stop at 0.05 eV/Å, so either may be a shelf and no true minimum.", "top_above_the_reactants_eV": {"rev-vdW-DF2": 2.33, "r²SCAN+rVV10": 2.62, "optB88-vdW": 2.32, "RPBE": 2.5, "range": "0.30 eV, 12% of their mean size (0.30 eV without RPBE)"}, "reaction_energy_eV": {"rev-vdW-DF2": 1.13, "r²SCAN+rVV10": 1.49, "optB88-vdW": 1.1, "RPBE": 0.93, "range": "0.56 eV, 48% of their mean size (0.39 eV without RPBE)", "signs": "agree"}, "rates": {"about": "By transition-state theory, at kT/h over the highest in free energy of the top and the two sides, with no tunnelling, diffusion or count of equivalent paths. Where two fragments meet, a constant is per site, and is to be multiplied by both coverages. The adsorbate's atoms vibrate harmonically on a rigid slab, with imaginary modes and those under 50 cm⁻¹ raised to that, which understates the entropy of what is loosely bound.", "°C": [200, 300, 400], "forward": {"rev-vdW-DF2_zero_point_change_to_the_top_eV": -0.04, "rev-vdW-DF2_prefactor_over_the_top_at_300_°C_per_s": "3.7e+12", "log10_rate_constant_per_s": {"rev-vdW-DF2": [-11.9, -7.6, -4.6], "r²SCAN+rVV10": [-14.9, -10.1, -6.7], "optB88-vdW": [-11.8, -7.5, -4.5], "RPBE": [-13.6, -9.0, -5.8], "range": [3.1, 2.6, 2.2], "range_without_RPBE": [3.1, 2.6, 2.2]}}, "backward": {"rev-vdW-DF2_zero_point_change_to_the_top_eV": -0.01, "rev-vdW-DF2_prefactor_over_the_top_at_300_°C_per_s": "1.2e+13", "log10_rate_constant_per_s": {"rev-vdW-DF2": [0.4, 2.6, 4.2], "r²SCAN+rVV10": [1.1, 3.2, 4.7], "optB88-vdW": [0.2, 2.5, 4.1], "RPBE": [-3.6, -0.6, 1.4], "range": [4.7, 3.8, 3.3], "range_without_RPBE": [0.9, 0.7, 0.6]}}}, "in_rev-vdW-DF2": {"apart": {"C2*": "C to 2 Al (×2)", "C*": "C to 4 Al and 1 Ru"}, "along_the_path": {"before": {"eV_against_the_top_on_the_structures_mesh": -2.23, "parting_C1–C2_Å": 1.36, "bonded": "C to 2 Al and 1 Ru (×2)"}, "top": {"eV_against_the_top_on_the_structures_mesh": 0.0, "parting_C1–C2_Å": 2.22, "bonded": "C to 2 Al and 1 Ru (×2)"}, "after": {"eV_against_the_top_on_the_structures_mesh": -0.26, "parting_C1–C2_Å": 2.91, "bonded": "C to 2 Al and 2 Ru (×2)"}}, "at_the_top": {"bonds_to_the_slab_Å": {"C1–Al(s)": [1.88, 1.88], "C1–Ru(s)": [2.17], "C2–Al(s)": [1.88, 1.88], "C2–Ru(s)": [2.16]}, "bader_charge_e": -3.3, "bader_charges_e": {"C1": -1.66, "C2": -1.64}, "work_function_eV": {"clean": 3.36, "with_it": 3.9}, "d_band_centre_of_the_bonded_atoms_when_clean_eV": -1.24, "largest_move_of_a_slab_atom_Å": 0.35, "wavenumbers_cm-1": "328i 204 359 376 845 861", "structure_Å": "C1 0.00 0.00 0.65; C2 1.85 -1.23 0.66; Ru(s) 0.94 -0.63 -1.21; Al(s) 0.68 1.69 0.20; Al(s) -1.30 -1.28 0.20; Al(s) 3.18 0.01 0.19; Al(s) 1.21 -2.94 0.19"}}, "run_times": ["a search for a fragment's poses with the learned potential PET-MAD (86 atoms): 170 s on 16 vCPUs (AMD EPYC).", "a search for a step's saddles with the learned potential PET-MAD (86 atoms): 465 s on 16 vCPUs (AMD EPYC).", "rev-vdW-DF2 search for a saddle and its ends in our DFT code, with the learned potential PET-MAD choosing the steps, 2 runs (86 atoms): 306 to 461 s each on 16 vCPUs (AMD EPYC).", "rev-vdW-DF2 relaxation of a slab in our DFT code (84 atoms): 28 s on 16 vCPUs (AMD EPYC).", "rev-vdW-DF2 single point on a slab in our DFT code, with a search for lower electronic states, 3 runs (84 to 86 atoms): 15 to 273 s each on 16 vCPUs (AMD EPYC).", "r²SCAN+rVV10 single point on a slab in our DFT code, with a search for lower electronic states, 2 runs (84 to 86 atoms): 132 to 140 s each on 16 vCPUs (AMD EPYC).", "optB88-vdW single point on a slab in our DFT code, with a search for lower electronic states, 2 runs (84 to 86 atoms): 25 to 60 s each on 16 vCPUs (AMD EPYC).", "RPBE single point on a slab in our DFT code, with a search for lower electronic states, 2 runs (84 to 86 atoms): 26 to 36 s each on 16 vCPUs (AMD EPYC).", "searches for saddles and their ends with a learned potential, and not DFT (86 atoms): 16 s on one shared H100.", "rev-vdW-DF2 force constants of an adsorbate by finite differences in our DFT code (86 atoms): 173 s on 16 vCPUs (AMD EPYC)."]}